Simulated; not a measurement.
{"material": "amorphous SiO₂/largely crystalline HfO₂ with an oxide layer of Sr, at 10.9×10¹⁴ cations/cm²", "family": "thinner and thicker dipole layers between amorphous silica and largely crystalline hafnia", "design": {"dopant": "Sr", "codopant": null, "share": 50, "cations": 12}, "added_cations_1e14_per_cm2": {"Sr": 10.88}, "method": "Learned potentials made this structure. NEP89 quenched the two films, and PET-MAD relaxed them, and then, with every mass set to 25 u, melted the middle of the stack at 5000 K, held it at 3200 K for 4.5 ps, cooled it to 1400 K in 9 ps and then to 100 K, and relaxed it. r²SCAN at 500 eV (PAW, Γ point, dipole correction) then relaxed it for up to 12 steps, towards 0.12 eV/Å. Atoms tagged 0 stayed where the potentials put them, and those tagged 2 moved as one body. The undoped stacks' and crystalline oxides' values were calculated beforehand in the DFT code, with the same PAW files. A threshold shift is the vacuum step of a blank, which is the same stack with a layer of HfO₂, less this stack's. The blank's layer has as many cations as this one. What HSE06 adds to the blank is taken from a blank with eight. No cell was tested for whether bonds still join the silica to the hafnia.", "check_against_measurements": "At this dose the method failed its check. With La, Al and Y, mean shifts from the blank were 0.37 V off, where predicting no shift gives 0.29, though the three came out in the measured order. From the stack with no layer, which wasn't the check's zero, they were 0.20 V off. The measured values were interpolated or scaled from other doses, and the other elements and quantities are unchecked at this one. Measured with Sr alone, in other stacks: the most negative of five caps of unknown dose (Kirsch et al., Applied Physics Letters, 2008), whose shifts were 0.25 to 0.6 V in size (Sivasubramani et al., VLSI Symposium 2007).", "limits": "There is no silicon channel, gate metal or fixed charge, and the layer was put at the interface by hand. The potentials have no explicit long-range electrostatics. PET-MAD's energies favour large dipoles more than r²SCAN's do, so it probably exaggerates differences between layers. The slab's free faces can set its gap. The melt's height is fixed by an assumed volume for each oxide, which the added thickness mostly repeats.", "note": "This is one small glass. Its step scatters from glass to glass by 0.6 to 1.2 V, depending on the layer, so only the mean of many is a prediction. A state's shares are as the DFT code divides it among the atoms, and another division would give other shares.", "zero_of_the_shifts": "The blank only adds HfO₂ to HfO₂, which should shift nothing, yet its vacuum step lies 0.41 ± 0.05 V from that of the stack with no layer, for an unknown cause. So the zero of these shifts is unsure by about that much, and those from the blank were mostly more negative than the measured ones.", "threshold_shift_of_all_cells_V": {"mean": -1.608, "standard_error": 0.092, "cells": 128, "mean_from_the_stack_with_no_layer": -1.198}, "r2SCAN": {"vacuum_step_hafnia_less_silica_eV": -0.839, "slab_gap_eV": 3.693, "highest_filled_state_shares": {"O": 0.92, "Si": 0.0, "Hf": 0.0, "Sr": 0.07}, "lowest_empty_state_shares": {"O": 0.39, "Si": 0.0, "Hf": 0.61, "Sr": 0.0}, "threshold_shift_V": -0.63, "largest_force_left_eV_per_angstrom": 0.527, "dopants": {"Sr": {"effective_coordination_number": 5.03, "oxygen_bond_angstrom": 2.529, "share_of_its_oxygens_on_Si": 0.68, "share_of_its_oxygens_on_Hf": 0.35}}, "Si_O_Si_bridges": 40, "oxygens_on_one_Si": 17, "O_O_bonds": 0}, "structure_from_the_learned_potentials": {"cell_angstrom": [10.5, 10.5, 31.0], "elements": "O O Si O O O O O O O Si O O O Si Si O O Si Si O O Si Si O O Si O Si Si O Si Si Si Si Si O Si Si O Si O Si O O O O O Si O O O O O O Si O O O O O O O Si O O Si O O O O O O Hf Hf Hf O O O Hf O O O O O Hf O O O Hf Hf Hf O O O Hf O O O O O Hf O O O O O O O Hf O O O O Hf O Hf O O Hf Hf O O O Hf O O O O O Hf O Hf Hf Hf Hf O Hf O O O Hf O Hf Sr O O Sr O O O Sr Sr Sr O O Sr O Sr O Sr Sr O Sr Sr O O Sr", "tags": "101000101101001011110110100000111000111111111010111100001000001000010111221122212111221111121222212112122121221211111212211122222221111211122221111111111111111111111111", "positions_angstrom": [[8.776, 9.044, 10.275], [10.096, 2.97, 6.377], [1.315, 7.754, 12.848], [10.276, 7.886, 8.5], [8.275, 9.634, 7.856], [0.673, 5.413, 7.618], [8.478, 5.101, 10.649], [6.567, 9.819, 5.712], [1.067, 6.324, 10.022], [10.032, 2.57, 13.28], [7.968, 6.648, 6.726], [9.058, 6.916, 15.419], [10.433, 0.871, 7.921], [6.603, 4.826, 8.718], [6.511, 7.377, 12.257], [10.237, 1.318, 6.366], [9.214, 1.329, 15.422], [7.506, 1.569, 12.776], [4.146, 0.745, 16.209], [1.808, 5.337, 11.088], [8.426, 7.992, 5.87], [3.953, 1.858, 11.462], [7.843, 7.46, 16.339], [3.906, 7.888, 8.276], [3.321, 6.165, 11.083], [9.047, 0.356, 5.742], [1.273, 0.52, 8.752], [5.052, 3.951, 6.896], [8.095, 9.594, 6.244], [8.754, 8.41, 8.808], [6.869, 6.156, 13.237], [3.734, 7.692, 11.253], [3.199, 2.516, 10.228], [2.573, 0.771, 6.212], [4.541, 2.48, 7.347], [5.128, 10.182, 6.377], [2.546, 8.47, 12.058], [9.036, 1.705, 12.307], [10.125, 9.547, 11.058], [7.303, 8.699, 12.604], [6.838, 5.181, 10.337], [4.896, 7.806, 12.406], [9.579, 2.807, 14.87], [2.653, 3.979, 10.613], [0.348, 4.32, 11.25], [2.347, 10.496, 7.648], [4.017, 0.436, 17.885], [4.578, 6.407, 8.127], [9.571, 3.918, 10.376], [8.947, 2.487, 10.87], [6.506, 6.737, 10.714], [6.156, 4.047, 11.226], [7.896, 7.128, 8.295], [5.435, 1.147, 7.059], [3.135, 2.264, 6.551], [9.962, 4.317, 7.339], [4.006, 4.933, 14.938], [4.354, 2.448, 8.953], [2.32, 7.533, 8.037], [6.473, 6.124, 6.368], [8.878, 5.3, 6.616], [1.109, 0.936, 5.532], [4.087, 8.414, 9.821], [0.96, 6.769, 8.512], [9.624, 3.639, 8.786], [4.681, 8.892, 7.262], [5.628, 5.337, 7.519], [1.914, 1.763, 9.542], [3.78, 10.468, 5.453], [10.493, 8.305, 12.052], [0.386, 3.479, 15.619], [0.762, 9.996, 9.954], [5.88, 5.66, 23.537], [7.134, 2.158, 25.118], [8.61, 3.908, 19.906], [6.285, 2.099, 21.424], [8.603, 5.662, 23.723], [5.88, 2.158, 23.536], [5.842, 0.409, 25.493], [3.628, 7.55, 20.013], [5.841, 7.414, 25.492], [2.367, 1.777, 20.285], [2.77, 3.941, 18.376], [9.55, 0.444, 18.055], [0.588, 3.91, 25.484], [9.719, 7.41, 24.011], [10.176, 2.396, 19.831], [9.97, 7.358, 21.898], [4.942, 2.23, 19.862], [3.848, 0.425, 19.905], [8.965, 0.326, 19.888], [7.137, 9.156, 25.118], [7.418, 0.382, 21.703], [3.355, 2.161, 23.732], [5.883, 9.155, 23.535], [9.717, 3.91, 24.01], [0.588, 0.409, 25.485], [6.344, 6.842, 16.392], [8.604, 9.159, 23.724], [4.744, 3.885, 21.93], [7.233, 3.877, 21.524], [4.467, 7.413, 24.022], [9.99, 5.658, 19.763], [8.284, 7.408, 25.541], [3.029, 3.91, 25.544], [4.734, 7.419, 21.854], [5.841, 3.912, 25.493], [7.354, 5.662, 19.787], [8.282, 3.91, 25.536], [1.879, 9.159, 25.118], [9.922, 3.914, 21.886], [0.587, 7.41, 25.485], [4.976, 9.145, 19.884], [10.387, 0.383, 21.657], [6.05, 5.629, 21.391], [7.273, 7.423, 21.538], [0.778, 2.321, 21.421], [0.63, 5.654, 23.528], [7.627, 1.989, 19.745], [1.881, 5.658, 25.117], [7.136, 5.66, 25.118], [1.896, 7.09, 20.976], [4.774, 0.423, 21.81], [8.64, 3.891, 17.972], [9.718, 0.411, 24.012], [3.352, 9.162, 23.732], [3.028, 0.411, 25.547], [3.353, 5.662, 23.731], [0.627, 2.158, 23.53], [8.284, 0.409, 25.54], [4.468, 0.411, 24.023], [10.086, 8.922, 19.875], [8.576, 7.382, 19.894], [0.816, 8.941, 21.369], [6.3, 9.2, 21.451], [4.469, 3.912, 24.021], [1.934, 4.098, 21.353], [3.52, 3.706, 20.156], [8.544, 7.322, 17.863], [0.629, 9.155, 23.53], [8.6, 2.159, 23.724], [1.881, 2.16, 25.116], [3.027, 7.41, 25.545], [0.594, 5.632, 21.435], [5.642, 8.907, 17.591], [5.493, 1.634, 15.894], [9.764, 0.28, 12.031], [10.111, 5.436, 17.074], [8.344, 3.849, 14.861], [7.68, 9.084, 16.078], [1.368, 6.086, 12.622], [9.227, 5.793, 13.272], [7.612, 1.946, 17.168], [2.438, 3.294, 14.21], [1.332, 8.051, 14.411], [4.506, 5.576, 19.974], [3.841, 7.426, 14.739], [3.706, 7.381, 18.072], [6.647, 10.297, 14.22], [2.753, 1.462, 15.798], [6.235, 1.774, 10.625], [6.079, 4.01, 13.784], [7.569, 9.25, 19.699], [1.186, 2.133, 17.683], [10.048, 9.584, 15.887], [2.461, 9.468, 20.344], [4.479, 9.764, 15.556], [4.641, 5.236, 17.288]]}, "structure_after_r2SCAN": {"cell_angstrom": [10.5, 10.5, 31.0], "elements": "O O Si O O O O O O O Si O O O Si Si O O Si Si O O Si Si O O Si O Si Si O Si Si Si Si Si O Si Si O Si O Si O O O O O Si O O O O O O Si O O O O O O O Si O O Si O O O O O O Hf Hf Hf O O O Hf O O O O O Hf O O O Hf Hf Hf O O O Hf O O O O O Hf O O O O O O O Hf O O O O Hf O Hf O O Hf Hf O O O Hf O O O O O Hf O Hf Hf Hf Hf O Hf O O O Hf O Hf Sr O O Sr O O O Sr Sr Sr O O Sr O Sr O Sr Sr O Sr Sr O O Sr", "tags": "101000101101001011110110100000111000111111111010111100001000001000010111221122212111221111121222212112122121221211111212211122222221111211122221111111111111111111111111", "positions_angstrom": [[8.779, 9.025, 10.276], [10.096, 2.97, 6.377], [1.391, 7.692, 12.83], [10.276, 7.886, 8.5], [8.275, 9.634, 7.856], [0.673, 5.413, 7.618], [8.492, 4.966, 10.684], [6.567, 9.819, 5.712], [1.153, 6.296, 10.008], [10.077, 2.329, 13.234], [7.968, 6.648, 6.726], [9.104, 6.725, 15.308], [10.433, 0.871, 7.921], [6.603, 4.826, 8.718], [6.491, 7.167, 12.23], [10.237, 1.318, 6.366], [9.012, 0.989, 15.2], [7.518, 1.328, 12.617], [4.158, 0.171, 16.03], [1.891, 5.32, 11.092], [8.426, 7.992, 5.87], [3.935, 1.751, 11.43], [7.843, 7.135, 16.235], [3.906, 7.888, 8.276], [3.429, 6.204, 11.108], [9.047, 0.356, 5.742], [1.273, 0.52, 8.752], [5.052, 3.951, 6.896], [8.095, 9.594, 6.244], [8.754, 8.41, 8.808], [6.421, 5.919, 13.254], [3.789, 7.753, 11.229], [3.21, 2.496, 10.225], [2.573, 0.771, 6.212], [4.541, 2.48, 7.347], [5.128, 10.182, 6.377], [2.608, 8.47, 12.072], [9.076, 1.524, 12.237], [10.192, 9.439, 11.013], [7.685, 8.12, 12.706], [6.865, 5.023, 10.325], [5.064, 8.028, 12.245], [9.579, 2.459, 14.814], [2.753, 3.975, 10.655], [0.417, 4.278, 11.221], [2.347, 10.496, 7.648], [3.981, -0.154, 17.712], [4.578, 6.407, 8.127], [9.635, 3.825, 10.39], [9.064, 2.355, 10.826], [6.519, 6.568, 10.703], [6.212, 3.837, 11.154], [7.896, 7.128, 8.295], [5.435, 1.147, 7.059], [3.135, 2.264, 6.551], [9.962, 4.317, 7.339], [4.117, 4.339, 14.828], [4.354, 2.448, 8.953], [2.32, 7.533, 8.037], [6.473, 6.124, 6.368], [8.878, 5.3, 6.616], [1.109, 0.936, 5.532], [4.094, 8.464, 9.788], [0.96, 6.769, 8.512], [9.624, 3.639, 8.786], [4.681, 8.892, 7.262], [5.628, 5.337, 7.519], [1.901, 1.786, 9.527], [3.78, 10.468, 5.453], [10.586, 8.153, 11.921], [0.416, 2.892, 15.65], [0.801, 9.956, 9.921], [6.008, 4.982, 23.372], [7.263, 1.48, 24.953], [8.654, 3.247, 19.699], [6.405, 1.418, 21.278], [8.731, 4.984, 23.558], [6.008, 1.48, 23.371], [5.971, -0.269, 25.328], [3.713, 6.897, 19.894], [5.969, 6.737, 25.327], [2.473, 1.128, 20.147], [3.039, 3.236, 18.191], [9.687, -0.166, 17.91], [0.716, 3.232, 25.319], [9.847, 6.732, 23.846], [10.312, 1.859, 19.609], [10.05, 6.683, 21.729], [5.078, 1.532, 19.695], [3.928, -0.225, 19.758], [9.095, -0.363, 19.732], [7.265, 8.479, 24.953], [7.52, -0.287, 21.622], [3.483, 1.483, 23.567], [6.011, 8.477, 23.37], [9.845, 3.232, 23.845], [0.717, -0.268, 25.32], [6.375, 6.439, 16.116], [8.733, 8.481, 23.559], [4.858, 3.194, 21.771], [7.334, 3.215, 21.333], [4.595, 6.735, 23.857], [10.027, 4.981, 19.559], [8.412, 6.73, 25.376], [3.157, 3.232, 25.379], [4.83, 6.755, 21.703], [5.969, 3.234, 25.328], [7.412, 5.033, 19.634], [8.41, 3.232, 25.372], [2.008, 8.481, 24.953], [10.017, 3.252, 21.741], [0.715, 6.732, 25.32], [5.059, 8.51, 19.732], [10.493, -0.268, 21.446], [6.146, 4.973, 21.234], [7.364, 6.779, 21.393], [0.857, 1.693, 21.229], [0.759, 4.976, 23.363], [7.77, 1.274, 19.642], [2.009, 4.98, 24.952], [7.264, 4.982, 24.953], [1.949, 6.419, 20.776], [4.872, -0.237, 21.658], [8.387, 3.222, 17.804], [9.846, -0.267, 23.847], [3.48, 8.485, 23.567], [3.156, -0.267, 25.382], [3.481, 4.984, 23.566], [0.756, 1.48, 23.365], [8.412, -0.269, 25.374], [4.597, -0.267, 23.858], [10.19, 8.233, 19.689], [8.631, 6.733, 19.744], [0.902, 8.256, 21.191], [6.396, 8.562, 21.3], [4.597, 3.234, 23.856], [2.012, 3.462, 21.117], [3.653, 3.035, 20.003], [8.443, 6.758, 17.739], [0.758, 8.477, 23.365], [8.729, 1.481, 23.559], [2.01, 1.482, 24.951], [3.155, 6.732, 25.38], [0.645, 4.959, 21.24], [5.543, 8.344, 17.421], [5.487, 1.104, 15.757], [9.838, 0.112, 12.04], [9.807, 4.847, 16.792], [8.52, 3.687, 14.785], [7.652, 8.769, 16.105], [1.47, 6.032, 12.603], [9.114, 5.998, 13.084], [7.556, 1.148, 17.136], [2.48, 2.722, 14.106], [1.28, 7.984, 14.368], [4.6, 4.916, 19.848], [4.27, 6.734, 14.49], [3.818, 6.73, 17.972], [6.736, 9.943, 14.107], [2.76, 0.857, 15.603], [6.212, 1.603, 10.528], [6.2, 3.598, 13.714], [7.67, 8.637, 19.581], [1.38, 1.544, 17.561], [10.112, 9.203, 15.712], [2.568, 8.806, 20.239], [4.552, 9.222, 15.364], [4.812, 4.609, 17.172]]}, "run_times": ["melt and quench of 2 cells with the learned potential PET-MAD, 64 runs (168 atoms): 3,206 to 5,577 s each on 4 vCPUs (AMD EPYC, Intel Xeon).", "r²SCAN relaxation, 128 runs (168 atoms): 98 to 1,326 s each on 16 vCPUs (AMD EPYC, Intel Xeon).", "HSE06 single point, 4 runs (168 atoms): 426 to 1,154 s each on 16 vCPUs (AMD EPYC, Intel Xeon)."]}